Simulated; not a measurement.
{"formula": "FePd3", "space_group": "Pm-3m", "property": "core-level shift in X-ray photoemission", "of": {"line": "Pd 3d", "reference": "palladium, in space group 225"}, "method": {"name": "r²SCAN without spin–orbit coupling, with a core electron lifted to the Fermi level on one atom in a supercell of 32 atoms, and the valence electrons relaxed (ΔSCF). Our own script subtracts the reference crystal's result", "program": "VASP 6.6.1", "known_error": "Our only tests on magnets were ten lines of Fe, Co, Ni, NiO, Co₃Sn₂S₂, CuBi₂O₄ and VN (to which r²SCAN gives moments), of which divalent Cu's lay 1.5 eV below the measured one, and the others from 0.7 below to 0.4 above, while in ionic oxides without moments most lines were about 1 eV too high."}, "notes": ["A positive shift is a higher binding energy than the reference's. The initial-state part is from the level's depth in the ground state, and the screening part is positive where the hole is screened less well than in the reference. Satellites, vibrations and surfaces are left out.", "The level's depth is from the crystal's own cell, and the screening part from two runs of the supercell with the same settings, with the hole and without. There the hole's atom is a species of its own, and the others may have softer PAW files.", "The reference was calculated at its measured structure.", "The remaining notes are on the crystal's structure and ground state.", "r²SCAN puts the magnetic metals Cr, Fe and Co too low in energy beside many of their compounds, so one that has been made can seem unstable, most of all where that element is among its competing phases.", "r²SCAN can give a metal moments that are too large, or that the real one lacks, and can choose the wrong order."], "values": {"binding_energy_from_the_fermi_level_eV": 335.76, "binding_energy_shift_eV": 0.68, "initial_state_part_eV": 0.37, "screening_part_eV": 0.31, "counted_from": "the Fermi level", "reference_counted_from": "the Fermi level"}, "structure": {"cell": {"a": 3.861}, "sites": [["Fe", "1a", 0, 0, 0], ["Pd", "3c", 0, 0.5, 0.5]], "relaxed_in": "r²SCAN", "starting_structure": "a calculated one from the Materials Project"}, "ground_state": {"method": "r²SCAN", "program": "our DFT code", "energy_above_hull_meV_per_atom": 2, "magnetic_order": "ferromagnetic"}, "notes_on_the_results": {"notes": ["The spins were started in the crystal's ferromagnetic order. The reference, palladium, is calculated with no moments allowed, so any shift includes what the moments themselves do. The calculated moment on Pd, if it is real, would split the line into a multiplet. That is left out, since the level is averaged over both spins, so a spectrum's tallest peak may lie elsewhere. The hole changes its atom's valence moment from 0.4 to 0.0 μB. A real line then has satellites, and this is the energy of its best screened part."]}, "run_times": {"this_property": ["VASP, r²SCAN ground state with its core levels, 2 runs: 15 s (1 atom, 24×24×24 k-mesh) and 94 s (4 atoms, 3,456 k-points, spin-polarised) on 16 vCPUs (AMD EPYC).", "VASP, r²SCAN ΔSCF core-level binding energy from a ground state and a core-hole run, 2 runs: 4.9 min (27 atoms, 4×4×4 k-mesh) and 9.8 min (32 atoms, 54 k-points, spin-polarised) on 16 vCPUs (AMD EPYC).", "Together these used 4.4 vCPU-hours.", "Its runs, timed or not, include those on its reference."]}}